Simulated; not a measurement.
{"series": "Core levels of the products of the adsorption of CH2 on hydroxylated SiO₂", "what_changes": "its form and face", "about": "These values are gathered from the members' own records, and the series may have further members that aren't given here. A pair of members is compared in the methods that have both. The methods disagree on it if two put it in opposite orders, each by more than any stated margin, and it's otherwise too close to tell if one is within that margin. Signs are counted likewise. A percentage is null where the mean size is within the margin. Agreement between methods doesn't show that they're right.", "quantities": [{"quantity": "C 1s binding energy from the clean face's vacuum level, in eV", "methods_and_checks": ["Plane-wave PAW DFT in VASP 6.6.1, as the difference of total energies with and without a core hole, corrected on a surface for the hole's periodic images. Each functional takes the same structure, which r²SCAN+rVV10 in our DFT code relaxed, mostly from a learned potential's proposal. Each element's binding energies are tied to one measured line, so the functionals' agreement on their size shows little, and it's their changes between members that test them. The runs have a frozen core, and on our test molecules r²SCAN's 2p shifts of Al, Si, P and S were on average 6 to 7% larger than all-electron PySCF's, by up to 0.6 eV, and some metals' were off by as large a share or more. A small shift whose initial- and final-state parts nearly cancel can be off by a larger one. A member with unlike atoms of an element gives the sort that its note names. Unless the quantity names an element, that atom can be of another element from one member to the next, as the one that binds comes first. Outside metals each face has its own zero, its vacuum level, so a change of binding energy between faces includes that of their potentials, and spectra wouldn't show it as it stands. Members can differ in their site and coverage, and their own records have the known errors."], "members": [{"member": "α-quartz SiO₂(0001) with 9.7 geminal silanols per nm²", "note": "1s of C in CH2, bonded to 2 H, and to O and Si of the surface; its sort is unchecked against measurements", "r²SCAN": 291.67, "HSE06": 291.74, "PBEsol": 291.68}, {"member": "α-cristobalite SiO₂(101) with 4.9 single silanols per nm²", "note": "1s of C in CH3, bonded to 3 H, and to O of the surface; its sort is unchecked against measurements", "r²SCAN": 292.38, "HSE06": 292.41, "PBEsol": 292.27}, {"member": "amorphous SiO₂ with 4.1 OH per nm²", "note": "1s of C in CH3, bonded to 3 H, and to O of the surface; its sort is unchecked against measurements", "r²SCAN": 292.46, "HSE06": 292.49, "PBEsol": 292.35}], "agreement": {"margin": 0.1, "all methods": {"on_each_member's_sign": {"agree": 3, "disagree": 0}, "on_each_pair's_order": {"agree": 2, "disagree": 0, "too_close_to_tell": 1}}, "HSE06 against r²SCAN": {"on_each_member's_sign": {"agree": 3, "disagree": 0}, "on_each_pair's_order": {"agree": 2, "disagree": 0, "too_close_to_tell": 1}, "mean_difference": 0.0433, "mean_absolute_difference_as_percent_of_the_mean_size": 0.0, "mean_absolute_difference_in_changes_between_members_as_percent_of_their_mean_size": 5.1}, "PBEsol against r²SCAN": {"on_each_member's_sign": {"agree": 3, "disagree": 0}, "on_each_pair's_order": {"agree": 2, "disagree": 0, "too_close_to_tell": 1}, "mean_difference": -0.07, "mean_absolute_difference_as_percent_of_the_mean_size": 0.0, "mean_absolute_difference_in_changes_between_members_as_percent_of_their_mean_size": 15.2}}}, {"quantity": "shift from the substrate's own line, of a surface atom that the species has changed, in eV", "methods_and_checks": ["Plane-wave PAW DFT in VASP 6.6.1, as the difference of total energies with and without a core hole, corrected on a surface for the hole's periodic images. Each functional takes the same structure, which r²SCAN+rVV10 in our DFT code relaxed, mostly from a learned potential's proposal. Each element's binding energies are tied to one measured line, so the functionals' agreement on their size shows little, and it's their changes between members that test them. The runs have a frozen core, and on our test molecules r²SCAN's 2p shifts of Al, Si, P and S were on average 6 to 7% larger than all-electron PySCF's, by up to 0.6 eV, and some metals' were off by as large a share or more. A small shift whose initial- and final-state parts nearly cancel can be off by a larger one. A member with unlike atoms of an element gives the sort that its note names. Unless the quantity names an element, that atom can be of another element from one member to the next, as the one that binds comes first. Outside metals each face has its own zero, its vacuum level, so a change of binding energy between faces includes that of their potentials, and spectra wouldn't show it as it stands. Members can differ in their site and coverage, and their own records have the known errors."], "members": [{"member": "α-quartz SiO₂(0001) with 9.7 geminal silanols per nm²", "note": "2p3/2 of surface Si bonded to 3 O, and to C of the species; its sort is unchecked against measurements", "r²SCAN": -0.64, "HSE06": -0.62, "PBEsol": -0.57}, {"member": "α-cristobalite SiO₂(101) with 4.9 single silanols per nm²", "note": "1s of surface O bonded to Si, and to C of the species; its sort is unchecked against measurements", "r²SCAN": 0.28, "HSE06": 0.29, "PBEsol": 0.35}, {"member": "amorphous SiO₂ with 4.1 OH per nm²", "note": "1s of surface O bonded to Si, and to C of the species; its sort is unchecked against measurements", "r²SCAN": 0.44, "HSE06": 0.47, "PBEsol": 0.55}], "agreement": {"margin": 0.1, "all methods": {"on_each_member's_sign": {"agree": 3, "disagree": 0}, "on_each_pair's_order": {"agree": 3, "disagree": 0}}, "HSE06 against r²SCAN": {"on_each_member's_sign": {"agree": 3, "disagree": 0}, "on_each_pair's_order": {"agree": 3, "disagree": 0}, "mean_difference": 0.02, "mean_absolute_difference_as_percent_of_the_mean_size": 4.4, "mean_absolute_difference_in_changes_between_members_as_percent_of_their_mean_size": 1.9}, "PBEsol against r²SCAN": {"on_each_member's_sign": {"agree": 3, "disagree": 0}, "on_each_pair's_order": {"agree": 3, "disagree": 0}, "mean_difference": 0.0833, "mean_absolute_difference_as_percent_of_the_mean_size": 18.4, "mean_absolute_difference_in_changes_between_members_as_percent_of_their_mean_size": 3.7}}}]}